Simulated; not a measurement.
{"material": "amorphous Al₆₉Sc₃₁ oxide", "family": "amorphous high-κ oxides", "design": {"base": "Al", "second": "Sc", "second_percent": 31, "third": null, "third_percent": 0, "fourth": null, "fourth_percent": 0, "nitrogen": 0}, "nominal_atomic_percent": {"Al": 27.6, "O": 60.0, "Sc": 12.4}, "method": "One cell of this glass, which learned potentials quenched from the melt and DFT then relaxed. One cell's values scatter about the glass's. Springs kept the hot anions from pairing. So fast a quench leaves more disorder than a real glass has, and the composition may really crystallise or unmix. VASP then calculated the cells in r²SCAN+rVV10 at one k-point, without spin. A cell counts as relaxed if no force is over 0.15 eV/Å. A learned potential proposes how the ions follow a strain or a field, and directions in which it slides are pinned. That can leave one cell's modulus a fifth too high. The moduli are Voigt's averages, an upper bound. Neighbours are counted within 1.32 times the cation's usual distance to its three nearest anions, and their means are over the cations. The mean bond length averages each kind of bond's median. The formation energy is from the elements' crystals and molecules, whose runs had their own cutoff and k-meshes, with no correction. The electrons' responses are plain r²SCAN's. The spectrum is of independent electrons on a finer mesh, with the empty bands raised by HSE06's shift. Tauc's line is fitted where α is 30,000 to 200,000 per cm, and no gap is given where it ends well below the cells' lowest transitions. The index is at 633 nm, from ε∞ in a finite field, with that spectrum's dispersion.", "check_against_measurements": {"summary": "Against measurements on dense films and bulk glasses of oxides and oxynitrides, this method's mean error, and its root-mean-square error in a change, were: density 1% low and 5% (45 cases); Young's modulus 18% low and 21% (29 cases); index 1% high and 3% (34 cases); dielectric constant κ 3% low and 37% (76 cases); Tauc gap 13% low and 23% (31 cases, and 1 with no value). Over amorphous materials of all sorts, they were 1% high and 2% for 50 bond lengths, and 1% high and 13% for 53 coordination numbers. No formation energy or thermal conductivity was compared.", "properties": {"density": {"bar": "met", "least_change_taken_as_resolved": "12%"}, "Young's modulus": {"bar": "missed, with an error in a change of 21% (23% among films), against a bar of 11% and 64% for predicting no change", "least_change_taken_as_resolved": "26%"}, "refractive index": {"bar": "missed, with an error in a change of 4.1% among films, against a bar of 3.5% and 19% for predicting no change", "least_change_taken_as_resolved": "7%"}, "dielectric constant κ": {"bar": "missed, with an error in a change of 37% (45% among films), against a bar of 15% and 90% for predicting no change", "least_change_taken_as_resolved": "57%"}, "Tauc gap": {"bar": "missed, with an error in a change of 23%, against a bar of 9% and 39% for predicting no change", "least_change_taken_as_resolved": "26%"}, "mean bond length": {"bar": "missed, with an error in a change of 2.7% among films, against a bar of 2% and 22% for predicting no change", "least_change_taken_as_resolved": "4%"}, "mean coordination number": {"bar": "missed, with an error in a change of 13% (15% among films), against a bar of 10% and 69% for predicting no change", "least_change_taken_as_resolved": "17%"}}}, "atoms_in_the_cell": {"Al": 28, "O": 60, "Sc": 12}, "density_g_per_cm3": 3.362, "youngs_modulus_gpa": 142.908, "mean_coordination": 5.0, "mean_bond_length_angstrom": 1.919, "formation_energy_ev_per_atom": -3.392, "static_dielectric_constant": 11.641, "refractive_index": 1.81, "tauc_gap_ev": 5.688, "bulk_modulus_gpa": 130.691, "shear_modulus_gpa": 54.224, "electronic_dielectric_constant": 3.207, "hse06_gap_between_levels_at_gamma_ev": 5.524, "failures": [], "structure_from_the_learned_potential": {"cubic_cell_side_angstrom": 10.361, "positions_angstrom": {"Al": [[10.299, 2.651, 7.81], [4.796, 5.416, 3.405], [6.251, 8.312, 4.449], [2.467, 9.785, 5.976], [6.563, 5.66, 8.549], [6.497, 3.499, 1.594], [3.683, 2.02, 7.708], [5.996, 0.4, 2.014], [6.794, 2.62, 4.215], [8.861, 3.932, 9.807], [1.713, 1.611, 9.572], [7.151, 8.481, 8.197], [4.105, 4.468, 10.019], [4.928, 4.157, 6.257], [0.91, 9.076, 0.579], [9.976, 5.17, 5.487], [4.027, 1.752, 0.664], [8.244, 9.411, 0.32], [2.053, 7.465, 8.95], [1.901, 4.613, 3.523], [9.226, 1.127, 5.296], [9.284, 8.499, 5.653], [1.141, 3.772, 0.733], [7.782, 3.691, 6.755], [0.997, 10.343, 3.553], [5.483, 0.359, 6.519], [2.618, 6.456, 1.43], [9.556, 4.257, 2.532]], "O": [[2.536, 4.998, 0.464], [1.439, 5.041, 5.141], [4.683, 8.763, 0.661], [1.759, 2.224, 7.862], [5.686, 0.83, 0.229], [1.527, 5.957, 8.26], [3.682, 0.297, 6.925], [4.148, 6.78, 2.225], [7.484, 7.29, 2.325], [0.045, 4.196, 6.972], [5.386, 5.708, 9.88], [2.154, 7.751, 0.372], [6.261, 4.341, 7.412], [3.861, 5.539, 6.442], [6.168, 9.926, 8.114], [8.416, 9.98, 5.058], [4.852, 3.308, 0.722], [10.218, 6.892, 6.034], [3.672, 3.741, 8.506], [5.846, 4.099, 4.698], [7.489, 3.127, 0.186], [1.721, 6.276, 2.891], [6.178, 2.073, 2.659], [8.73, 8.424, 7.417], [6.228, 7.104, 7.637], [0.966, 0.059, 9.753], [5.584, 1.353, 4.987], [7.654, 10.168, 1.789], [5.621, 9.328, 3.147], [9.817, 4.652, 0.823], [5.584, 9.053, 5.851], [4.077, 0.805, 2.193], [2.971, 8.201, 5.249], [2.284, 2.397, 0.673], [3.608, 2.942, 6.056], [5.509, 6.681, 4.503], [8.472, 2.95, 8.217], [9.663, 8.773, 1.154], [8.005, 2.428, 5.491], [1.725, 9.679, 2.073], [8.491, 0.154, 9.344], [0.853, 9.343, 6.511], [10.246, 1.239, 3.903], [6.096, 5.139, 2.228], [2.493, 0.407, 4.465], [0.866, 3.616, 2.551], [0.194, 2.941, 9.64], [0.133, 8.738, 4.039], [7.936, 7.681, 4.694], [8.325, 5.493, 8.957], [0.377, 8.09, 9.06], [8.243, 5.085, 5.83], [3.47, 8.176, 8.234], [3.554, 4.104, 3.434], [9.616, 5.515, 3.746], [7.232, 8.144, 9.95], [9.878, 1.197, 6.935], [5.558, 1.852, 7.643], [7.969, 3.669, 2.984], [3.473, 1.063, 9.4]], "Sc": [[9.878, 6.573, 8.058], [2.217, 4.433, 7.093], [3.895, 1.943, 4.148], [3.735, 9.115, 2.372], [7.503, 5.747, 3.919], [4.522, 9.678, 9.279], [5.983, 7.089, 1.052], [4.484, 7.413, 6.523], [8.642, 8.809, 2.966], [6.966, 1.531, 9.137], [10.126, 9.896, 8.134], [1.361, 7.228, 4.656]]}}, "structure_relaxed_by_dft": {"cubic_cell_side_angstrom": 10.366, "positions_angstrom": {"Al": [[10.306, 2.649, 7.815], [4.796, 5.419, 3.41], [6.253, 8.322, 4.461], [2.463, 9.796, 5.973], [6.57, 5.66, 8.554], [6.498, 3.501, 1.594], [3.678, 2.015, 7.716], [5.998, 0.396, 2.018], [6.8, 2.627, 4.215], [8.867, 3.927, 9.813], [1.71, 1.614, 9.582], [7.154, 8.486, 8.199], [4.11, 4.47, 10.02], [4.935, 4.144, 6.271], [0.916, 9.078, 0.576], [9.981, 5.184, 5.49], [4.027, 1.75, 0.667], [8.247, 9.428, 0.319], [2.058, 7.462, 8.953], [1.901, 4.625, 3.531], [9.229, 1.135, 5.303], [9.289, 8.507, 5.663], [1.145, 3.772, 0.741], [7.797, 3.7, 6.76], [0.996, 10.351, 3.546], [5.479, 0.355, 6.521], [2.626, 6.46, 1.429], [9.56, 4.267, 2.534]], "O": [[2.543, 5.001, 0.462], [1.442, 5.064, 5.149], [4.678, 8.768, 0.666], [1.758, 2.222, 7.869], [5.692, 0.826, 0.227], [1.523, 5.961, 8.256], [3.676, 0.295, 6.926], [4.152, 6.789, 2.234], [7.501, 7.276, 2.321], [0.045, 4.192, 6.964], [5.39, 5.711, 9.884], [2.154, 7.749, 0.365], [6.273, 4.341, 7.42], [3.872, 5.536, 6.443], [6.18, 9.937, 8.111], [8.423, 9.987, 5.087], [4.853, 3.306, 0.721], [10.222, 6.903, 6.037], [3.676, 3.741, 8.505], [5.843, 4.093, 4.704], [7.485, 3.133, 0.181], [1.726, 6.285, 2.89], [6.184, 2.072, 2.659], [8.736, 8.419, 7.427], [6.235, 7.106, 7.643], [0.968, 0.058, 9.763], [5.586, 1.35, 4.986], [7.652, 10.164, 1.793], [5.63, 9.323, 3.147], [9.823, 4.645, 0.822], [5.58, 9.055, 5.861], [4.085, 0.794, 2.193], [2.972, 8.213, 5.243], [2.284, 2.395, 0.683], [3.606, 2.936, 6.057], [5.52, 6.684, 4.503], [8.483, 2.953, 8.221], [9.67, 8.788, 1.146], [8.01, 2.439, 5.494], [1.734, 9.67, 2.079], [8.494, 0.158, 9.345], [0.843, 9.346, 6.498], [10.236, 1.231, 3.893], [6.087, 5.139, 2.228], [2.484, 0.419, 4.466], [0.865, 3.626, 2.562], [0.199, 2.941, 9.643], [0.133, 8.744, 4.032], [7.94, 7.692, 4.695], [8.33, 5.489, 8.961], [0.385, 8.096, 9.054], [8.249, 5.102, 5.841], [3.477, 8.178, 8.238], [3.554, 4.111, 3.443], [9.623, 5.522, 3.751], [7.23, 8.16, 9.957], [9.883, 1.198, 6.94], [5.552, 1.854, 7.642], [7.968, 3.683, 2.98], [3.473, 1.063, 9.408]], "Sc": [[9.88, 6.578, 8.058], [2.217, 4.436, 7.093], [3.903, 1.951, 4.153], [3.738, 9.113, 2.38], [7.506, 5.756, 3.929], [4.536, 9.682, 9.291], [5.991, 7.097, 1.062], [4.484, 7.413, 6.528], [8.652, 8.801, 2.964], [6.965, 1.538, 9.133], [10.129, 9.897, 8.14], [1.358, 7.24, 4.66]]}}, "run_times": ["melt and quench on the learned potential PET-MAD-S 1.6 (with VASP's single points, to correct its pressure), 6 runs (100 atoms): 2,741 to 4,890 s each on 4 vCPUs (Intel Xeon).", "r²SCAN+rVV10 relaxation in VASP, 6 runs (100 atoms): 215 to 529 s each on 16 vCPUs (AMD EPYC, Intel Xeon).", "r²SCAN response to a field in VASP, 4 runs (100 atoms): 725 to 1,740 s each on 16 vCPUs (AMD EPYC, Intel Xeon).", "r²SCAN+rVV10 force constants in VASP, 4 runs (100 atoms): 385 to 684 s each on 16 vCPUs (AMD EPYC, Intel Xeon).", "r²SCAN+rVV10 elastic constants in VASP, 6 runs (100 atoms): 694 to 1,247 s each on 16 vCPUs (AMD EPYC, Intel Xeon).", "HSE06 levels in VASP, 4 runs (100 atoms): 116 to 238 s each on 16 vCPUs (AMD EPYC, Intel Xeon).", "r²SCAN optical spectrum in VASP, 4 runs (100 atoms): 505 to 738 s each on 16 vCPUs (AMD EPYC)."]}